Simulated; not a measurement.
{"formula": "Dy2Mo3Si4", "space_group": "P2_1/c", "property": "surface energy and work function", "of": {"face": "(1 0 0)", "termination": "Si, with Dy at 0.65 Å beneath it as cut"}, "method": {"name": "r²SCAN on a slab", "program": "our DFT code", "known_error": "In our r²SCAN tests, work functions were 0.2 eV too low on average and up to 0.7 (37 faces of 16 crystals), and five elements' mean surface energies within 21% of measurement; compounds' are untested."}, "notes": ["The surface stress is rough: in our test on one face of a metal, it went from 0.8 to 1.9 N/m with the mesh and the thickness.", "The slab is bare and stoichiometric. A learned potential (PET-OMat) chose its cut and starting positions, from which r²SCAN relaxed it. A reconstruction may have been missed, and no other thickness was tried.", "The remaining notes are on the crystal's structure and ground state.", "Dy is calculated as trivalent, with its 4f electrons held in the core, so their moment and levels are left out. Its PAW file is pslibrary's, regenerated with an added f projector that was set by agreement with VASP."], "caution": "The crystal's structure or ground state is in some doubt; see the notes after the results.", "values": {"surface_energy_J_per_m2": 1.67, "work_function_eV": 4.16, "tensile_surface_stress_averaged_over_directions_N_per_m": 2.4, "outer_atoms_move_out_from_slab_middle_A": {"Si": -0.03}}, "structure": {"cell": {"a": 6.84, "b": 6.902, "c": 6.726, "beta": 108.89}, "sites": [["Dy", "4e", 0.3089, 0.1698, 0.4376], ["Mo", "2a", 0, 0, 0], ["Mo", "4e", 0.2498, 0.6628, 0.2513], ["Si", "4e", 0.0051, 0.6312, 0.8724], ["Si", "4e", 0.4099, 0.5451, 0.6313]], "relaxed_in": "r²SCAN", "starting_structure": "a calculated one from the Materials Project", "slab": {"atoms": 36, "thickness_A": 12.9, "surface_cell": {"a": 6.73, "b": 6.9, "gamma": 90.0}}}, "ground_state": {"method": "r²SCAN", "program": "our DFT code", "energy_above_hull_meV_per_atom": 5, "magnetic_order_without_4f_moments": "none"}, "notes_on_the_results": {"notes": ["The cut breaks 17.2 Dy–Si (2.89 to 3.04 Å), 8.6 Dy–Mo (3.28 Å), 8.6 Mo–Si (2.63 Å), 4.3 Dy–Dy (3.41 Å) and 4.3 Si–Si (2.54 Å) bonds per nm², for the two new faces together.", "The remaining notes are on the crystal's structure and ground state.", "The crystal lies 5 meV per atom above another structure of this formula, one built by analogy with a form of Lu₂Mo₃Si₄, in space group Pnma."]}, "run_times": {"this_property": ["The learned potential PET-OMat, first guess at the structure, which DFT may not use (18 atoms): 12 s on 4 vCPUs (AMD EPYC).", "The learned potential PET-OMat, screening and relaxations of candidate slabs, 3 runs (at most 112 atoms): from 72 s (1 face) to 6.3 min (15 faces) on 16 vCPUs (AMD EPYC), summing to 9.0 min.", "Our DFT code, r²SCAN relaxation in a fixed cell, 4 runs (cell with vacuum): from 38 s (36 atoms, 36 k-points, 6 steps) to 3.4 min (36 atoms, 36 k-points, 7 steps) on 16 vCPUs, summing to 7.0 min.", "Our DFT code, r²SCAN single point, 8 runs: from 22 s (18 atoms, 720 k-points) to 3.7 min (36 atoms, 64 k-points, cell with vacuum) on 16 vCPUs, summing to 11 min.", "Together these used 7.1 vCPU-hours.", "These runs were for 4 cuts of its faces together."]}}